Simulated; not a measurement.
{"formula": "FeCo2Ni", "space_group": "I-4m2", "property": "magnetocrystalline anisotropy and orbital moments", "method": {"name": "r²SCAN with spin–orbit coupling, in the projected form, by second variation, summed by tetrahedra", "program": "dft", "known_error": "On 20 ferromagnetic metals in our tests, given their measured structures and orders, it had the measured easy direction for 16 and the anisotropy constant within a factor of two for 10, but another order can reverse its sign. r²SCAN has no unique form for spins that can tilt. On 60 random magnets with small cells, in the DFT code but with smearing, older PAW data and coarser k-meshes, the spin–orbit part in its multicollinear form, which we trust less, differed from the projected form's by a median of 21%, and had the other sign for 6. In the projected form, second variation came within 10% of self-consistent runs for 56 of the 58 of those that had both."}, "notes": ["The anisotropy field is 2K/M, the magnetic hardness is √(K/μ₀M²), and the bound on the energy product is for a coercivity as large as that field.", "The anisotropy is for 0 K, and includes the dipolar energy. We haven't tested the orbital moments against measurements.", "An element's sites are numbered as they come in the structure.", "The remaining notes are on the crystal's structure and ground state.", "r²SCAN puts the magnetic metals Cr, Fe and Co too low in energy beside many of their compounds, so one that has been made can seem unstable, most of all where that element is among its competing phases.", "r²SCAN can give a metal moments that are too large, or that the real one lacks, and can choose the wrong order."], "caution": "The crystal's structure or ground state is in some doubt; see the notes after the results.", "structure": {"cell": {"a": 3.557, "c": 6.912}, "sites": [["Fe", "2a", 0, 0, 0], ["Co", "2b", 0, 0, 0.5], ["Co", "2c", 0, 0.5, 0.25], ["Ni", "2d", 0, 0.5, 0.75]], "relaxed_in": "r²SCAN", "starting_structure": "a calculated one from the Alexandria database"}, "values": {"anisotropy_constant_MJ_per_m3": 0.74, "anisotropy_energy_meV_per_magnetic_atom": 0.051, "easy_axis": "c", "direction_is_clear_of_the_k_point_error": true, "anisotropy_field_T": 1.0, "magnetic_hardness_parameter": 0.52, "bound_on_the_energy_product_kJ_per_m3": 687, "spin_magnetisation_T": 1.86, "orbital_moments_μB": {"spins along c": {"Fe": 0.052, "Co1": 0.076, "Co2": 0.069, "Ni": 0.042}, "spins along a": {"Fe": 0.048, "Co1": 0.078, "Co2": 0.072, "Ni": 0.038}}}, "ground_state": {"method": "r²SCAN", "program": "dft", "energy_above_hull_meV_per_atom": 80, "magnetic_order": "ferromagnetic"}, "notes_on_the_results": {"notes": ["Spin–orbit coupling is added to the collinear state by second variation. In r²SCAN the spin moments within atomic spheres are Fe 2.94, Co1 1.97, Co2 1.84, Ni 0.66 μB. The magnetic atoms are taken to be those of Fe, Co1, Co2 and Ni.", "The easy axis is c. Spins at right angles to it, along a, cost 0.051 meV per magnetic atom more, so K = 0.74 MJ/m³, to within about 0.03 from the k-points and how they are summed.", "In meV per magnetic atom, the energy along a less that along c is made of +0.051 from spin–orbit coupling in second variation with smearing, +0.003 from removing the smearing and −0.003 from the dipolar fields between the atoms (without a sample's shape). Half the change in each element's spin–orbit energy is Fe +0.006, Co +0.035, Ni +0.010. That splits what two elements cause together equally between them, and would add up to the first part if second order were exact.", "Orbital moments are means over a site's atoms, projected on orthogonalised (Löwdin) atomic orbitals, in second variation, and positive where parallel to the atom's spin.", "The dipolar part is summed over the spin density of the run without spin–orbit coupling. It leaves out each atom's field on itself, taking an atom to be all the points that lie nearest to it.", "In its projected form, r²SCAN sees the spin density only along the direction that is being tested, so a tilt of the spins away from that direction has no exchange field.", "The finest k-mesh has 6,912 points. The directions' energies are summed on it by tetrahedra, which have no smearing but converge more slowly with the k-mesh. The density, the spin and orbital moments and the elements' shares have a Gaussian smearing of 0.1 eV. The PAW data and the cutoff, of 561 eV, are the defaults of the DFT code.", "The remaining notes are on the crystal's structure and ground state.", "Another structure of this formula, one from Alexandria in space group P4/mmm, lies 14 meV per atom below the crystal."]}, "run_times": {"this_property": ["r²SCAN single point (4 atoms, 864 k-points, spin-polarised): 25 s on 4 vCPUs (Intel Xeon).", "NumPy and SciPy, dipolar sum over the spin density: 2 s on 4 vCPUs (Intel Xeon).", "r²SCAN single point with force-theorem magnetic anisotropy, continued from the converged state (4 atoms, 864 k-points, 6,912-point k-mesh for the non-self-consistent bands, spin-polarised): 3.3 min on 4 vCPUs (Intel Xeon).", "Together these used 15 vCPU-minutes."]}}